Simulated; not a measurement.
{"formula": "CaY3Ga2", "space_group": "Pmc2_1", "property": "magnetic moments under pressure", "method": {"name": "r²SCAN, from cells of slightly less and more volume with the shape and atoms relaxed, at 0 K", "program": "dft", "known_error": "In our tests of r²SCAN on three strongly magnetic metals, the net moment's fall with pressure was within 12% of the measured one in two of them, but three times too small in YFe₂, and in 29 crystals whose d ln m/d ln V was 1 or more, another meta-GGA found no magnetic order in half, and typically differed by a factor of two in the rest."}, "caution": "The crystal's structure or ground state is in some doubt; see the notes after the results.", "values": {"log_moment_slope_with_log_volume": 1.0, "hydrostatic_bulk_modulus_GPa": 48.1}, "structure": {"cell": {"a": 5.09, "b": 9.077, "c": 6.771}, "sites": [["Ca", "2a", 0, 0.0441, 0], ["Y", "2a", 0, 0.3258, 0.3178], ["Y", "2b", 0.5, 0.1683, 0.7065], ["Y", "2b", 0.5, 0.4638, 0.0251], ["Ga", "2a", 0, 0.347, 0.7732], ["Ga", "2b", 0.5, 0.1618, 0.2541]], "relaxed_in": "r²SCAN", "starting_structure": "a calculated one from the Alexandria database"}, "ground_state": {"method": "r²SCAN", "program": "dft", "energy_above_hull_meV_per_atom": 64, "magnetic_order": "antiferromagnetic", "kind_of_order_is_decided_in_this_method": false}, "notes_on_the_results": {"notes": ["With 2% less and more volume (steps of 0.02 in ln V), and the shape and atoms relaxed, in the same magnetic order, the pressure changes by +1.00 and −0.92 GPa, which is a bulk modulus of 48.1 GPa. Each 1% of volume changes a by 0.18%, b by 0.25% and c by 0.57%.", "The integral of the spin density's size, which is 0.13 μB per atom, changes by −1.82% when squeezed and by +2.19% when stretched, so d ln m/d ln V is 1.00.", "The remaining notes are on the crystal's structure and ground state.", "The magnetic order is undecided, since the lowest states are too close to rank with confidence. DFT often gives a metal weak moments that the real one lacks, so this one's may not be real.", "In its magnetic order, a distortion strains the crystal by up to 0.2% and shifts atoms by up to 0.03 Å, which is averaged out in the structure that is given."]}, "run_times": {"this_property": ["r²SCAN relaxation in a fixed cell, 9 runs (24 atoms, 150 k-points, spin-polarised): from 4.2 min (3 steps) to 12 min (5 steps) on 16 vCPUs (Intel Xeon), summing to 56 min."]}}